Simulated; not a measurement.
{"formula": "SnBr4", "space_group": "P2_1/c", "property": "electric field gradients and quadrupole couplings", "method": {"name": "r²SCAN+rVV10", "program": "dft", "known_error": "In our tests on 74 crystals, 83 quadrupole couplings of various elements lay typically 10% from the measured ones, and within 25% four times in five, though small ones can be far off."}, "notes": ["The gradients are for atoms at rest. Vzz is the tensor's principal value of largest size. A coupling is the size of eQVzz/h, for the isotope's tabulated quadrupole moment Q (Stone, IAEA, INDC(NDS)-0833, 2021). A site's number counts its element's sites in the structure's order.", "Spin–orbit coupling is left out, which can move the gradients at and beside Sn. In our tests it moved some heavy elements' by next to nothing, and Bi's in Bi₂Se₃ by over half.", "The remaining notes are on the crystal's structure and ground state.", "In a crystal of molecules, the gap in r²SCAN+rVV10 was typically 35 to 45% narrower than by G₀W₀ in our tests.", "With spin–orbit coupling a gap in r²SCAN+rVV10 is usually too narrow, so it needn't be nearer the real one than the gap without."], "caution": "Some of these results are doubtful; see the notes after them.", "structure": {"cell": {"a": 10.202, "b": 6.887, "c": 10.314, "beta": 101.89}, "sites": [["Sn", "4e", 0.2528, 0.08, 0.1292], ["Br", "4e", 0.0632, 0.5879, 0.6932], ["Br", "4e", 0.187, 0.0842, 0.5676], ["Br", "4e", 0.3126, 0.5907, 0.4409], ["Br", "4e", 0.4445, 0.0767, 0.3178]], "relaxed_in": "r²SCAN+rVV10", "starting_structure": "a measured one from the Crystallography Open Database"}, "values": {"sites": {"Sn": {"Vzz_1e21_V_per_m2": -0.61, "asymmetry": 0.85}, "Br1": {"Vzz_1e21_V_per_m2": 53.2, "asymmetry": 0.0, "Vzz_axis": "towards a neighbouring Sn", "isotope": "79Br", "quadrupole_coupling_size_MHz": 397, "highest_NQR_line_MHz": 199}, "Br2": {"Vzz_1e21_V_per_m2": 54.3, "asymmetry": 0.01, "Vzz_axis": "towards a neighbouring Sn", "isotope": "79Br", "quadrupole_coupling_size_MHz": 405, "highest_NQR_line_MHz": 203}, "Br3": {"Vzz_1e21_V_per_m2": 54.5, "asymmetry": 0.03, "Vzz_axis": "towards a neighbouring Sn", "isotope": "79Br", "quadrupole_coupling_size_MHz": 407, "highest_NQR_line_MHz": 203}, "Br4": {"Vzz_1e21_V_per_m2": 54.3, "asymmetry": 0.03, "Vzz_axis": "towards a neighbouring Sn", "isotope": "79Br", "quadrupole_coupling_size_MHz": 405, "highest_NQR_line_MHz": 203}}}, "ground_state": {"method": "r²SCAN+rVV10", "program": "dft", "energy_above_hull_meV_per_atom": 0, "magnetic_order": "none"}, "notes_on_the_results": {"notes": ["By Löwdin's projections, Br2's p orbital along the axis of Vzz holds 1.45 electrons, and the two across it 1.92 each on average; Br3's p orbital along the axis of Vzz holds 1.45 electrons, and the two across it 1.92 each on average; Br4's p orbital along the axis of Vzz holds 1.45 electrons, and the two across it 1.92 each on average. These counts move charge from anions to cations, so they compare only between sites with like neighbours, and to about 0.03 electron. In our tests such counts followed large changes of a gradient, but not always those of about 10%.", "Where the asymmetry is near 1, Vzz's sign and axis say little.", "The remaining notes are on the crystal's structure and ground state.", "Its volume ends 9% smaller than in the measured structure from which it began. The calculation leaves out thermal and zero-point expansion."]}, "run_times": {"this_property": ["r²SCAN+rVV10 single point with electric field gradients (20 atoms, 54 k-points): 16 s on 16 vCPUs (AMD EPYC).", "r²SCAN+rVV10 single point (20 atoms, 54 k-points): 19 s on 16 vCPUs (AMD EPYC).", "Together these used 9.3 vCPU-minutes."]}}